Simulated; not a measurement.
{"formula": "Mg2Zr2Pt3", "space_group": "R3m", "property": "orbital make-up of the electronic states", "method": {"name": "r²SCAN, with Löwdin's projections of the states", "program": "our DFT code", "known_error": "In our tests on 61 crystals, our DFT code and VASP agreed within 0.05 eV on a centre and 1 point on a share nine times in ten, but another choice of orbitals often changes a share by 10 to 60% of itself, and typically moves a centre by 0.1 eV, or by 0.3 for an early metal's d and 0.7 for a metal's p."}, "notes": ["Our DFT code projects the states on free atoms' orbitals, made orthogonal by Löwdin's method, and our own script averages over energy, so counts and shares are approximate.", "A shell's centre is the mean energy of the middle 80% of its filled states, over all its element's atoms, and its marks are the means around their 10% and 90% points. Its count includes its share of the bonds, so a formally empty shell has one too.", "Energies are from the Fermi level, and states are counted down to −12 eV, or −17 for Zr 4d. A shell may have gaps between its marks, so its centre is a mean and needn't be a level. Weight in a distant band can pull a mark far out, and the centre too.", "Densities of states are of both spins, and are converged to about 5%, except beside narrow peaks and in dips. Those at the Fermi level are averaged over about 0.1 eV, so beside a steep edge they take in its tail.", "These states are calculated without spin–orbit coupling, which would split Pt 5d."], "caution": "Some of these results are doubtful; see the notes after them.", "structure": {"cell": {"a": 4.541, "c": 22.16}, "sites": [["Mg", "3a", 0, 0, 0], ["Mg", "3a", 0, 0, 0.4957], ["Zr", "3a", 0, 0, 0.2445], ["Zr", "3a", 0, 0, 0.7502], ["Pt", "3a", 0, 0, 0.3718], ["Pt", "3a", 0, 0, 0.6233], ["Pt", "3a", 0, 0, 0.8726]], "relaxed_in": "r²SCAN", "starting_structure": "a calculated one from the Open Quantum Materials Database"}, "values": {"filled_shells": {"Zr 4d": {"electrons_per_atom": 3.1, "centre_eV": -2.9, "lower_mark_eV": -5.5, "upper_mark_eV": -0.6}, "Pt 5d": {"electrons_per_atom": 9.0, "centre_eV": -4.11, "lower_mark_eV": -5.4, "upper_mark_eV": -2.8}}, "states_at_the_fermi_level_per_eV_per_atom": 0.12, "mean_states_per_eV_per_atom_in_ranges_from_the_fermi_level": {"−1.5 to 0 eV": 0.42, "−0.3 to 0 eV": 0.12, "0 to 0.3 eV": 0.47, "0 to 1.5 eV": 0.55}, "shares_at_the_fermi_level_percent": {"Zr 4d": 41, "Pt 5d": 19, "the rest": 40}, "states_at_the_fermi_level_per_eV_per_atom_of_its_element": {"Zr 4d": 0.18, "Pt 5d": 0.056}}, "ground_state": {"method": "r²SCAN", "program": "our DFT code", "energy_above_hull_meV_per_atom": 42, "magnetic_order": "none"}, "repeats": [{"of": "the analysis of the shells", "report": ["Our own script projected VASP's r²SCAN states of our DFT code's structure on free atoms' orbitals, made orthogonal by Löwdin's method, so counts and shares are approximate.", "Filled states per atom, of the shells that this analysis covers, with their centre, and in brackets their mean energies around the 10% and the 90% mark: Zr 4d, 3.1 electrons at −2.89 eV (−5.55 to −0.57); Pt 5d, 9.0 electrons at −4.10 eV (−5.37 to −2.77).", "Energies are from the Fermi level, and states are counted down to −12 eV, or −17 for Zr 4d. A shell may have gaps between its marks, and a little weight in a distant band can pull either one far out."]}, {"of": "the analysis of the Fermi level", "report": ["Our own script projected VASP's r²SCAN states of our DFT code's structure on free atoms' orbitals, made orthogonal by Löwdin's method, so counts and shares are approximate.", "States at the Fermi level, per eV and per atom of each element: Zr 4d 0.180 and Pt 5d 0.056. So the states there are 41% Zr 4d, 19% Pt 5d and 39% in other orbitals.", "All the states, of both spins, per eV and atom: 0.124 at the Fermi level. Below it they average 0.122 over 0.3 eV and 0.417 over 1.5 eV, and above it 0.475 and 0.553.", "Within 1.5 eV of the Fermi level, and averaged over about 0.1 eV, that density is highest (1.12) at +0.60 eV, and stays above half of that from +0.18 to +0.72 eV. It is lowest (0.10) at −0.05 eV."]}], "notes_on_the_results": {"notes": ["Within 1.5 eV of the Fermi level the density of states, per eV and atom and averaged over about 0.1 eV, is highest (1.13) at +0.60 eV. It stays above half of that from +0.18 to +0.72 eV. Within 1.5 eV of the Fermi level it is lowest (0.100) at −0.05 eV.", "The rest of the states lies in shells that aren't named, such as most elements' outer s, or in no orbital, as between the atoms. At the Fermi level it is so large that the named shells are a poor description. Most metals' empty p shells aren't projected on, so their neighbours' counts and shares take in part of that weight.", "The remaining notes are on the crystal's structure and ground state.", "Spin–orbit coupling takes the ground state's density of states at the Fermi level from 0.12 to 0.19 per eV per atom."]}, "run_times": {"this_property": ["Our DFT code, r²SCAN single point with density of states (7 atoms, 9×9×9 k-mesh, 17×17×17 k-mesh for the density of states): 52 s on 16 vCPUs (AMD EPYC)."]}}